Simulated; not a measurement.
{"formula": "Rb2Ni3S4", "space_group": "Fmmm", "property": "band gap under pressure", "method": {"name": "r²SCAN, from cells of slightly less and more volume with the shape and atoms relaxed, at 0 K", "program": "dft", "known_error": "In our tests of r²SCAN on nine mostly stiff crystals without moments, the gap's dE/d ln V was on average 1.0 eV from the measured one and its dE/dP 7 meV per GPa, though a soft crystal's error per GPa can be many times that."}, "caution": "Some of these results are doubtful; see the notes after them.", "values": {"gap_slope_with_pressure_meV_per_GPa": -3.7, "gap_slope_with_log_volume_eV": 0.09, "least_direct_gap_slope_with_log_volume_eV": -0.32, "hydrostatic_bulk_modulus_GPa": 24.0}, "structure": {"cell": {"a": 5.865, "b": 9.934, "c": 13.804}, "sites": [["Rb", "8i", 0, 0, 0.3383], ["Ni", "4a", 0, 0, 0], ["Ni", "8e", 0.25, 0.25, 0], ["S", "16m", 0, 0.1677, 0.1037]], "relaxed_in": "r²SCAN", "starting_structure": "a calculated one from the Materials Project"}, "ground_state": {"method": "r²SCAN", "program": "dft", "energy_above_hull_meV_per_atom": 0, "band_gap_eV": 1.02, "magnetic_order": "none"}, "notes_on_the_results": {"notes": ["With 2% less and more volume (steps of 0.02 in ln V), and the shape and atoms relaxed, the pressure changes by +0.53 and −0.43 GPa, which is a bulk modulus of 24.0 GPa. Each 1% of volume changes a by 0.13%, b by 0.11% and c by 0.76%.", "The r²SCAN gap changes by −1 meV when squeezed and by +3 meV when stretched, so dE/d ln V is 0.09 eV and dE/dP is −3.7 meV per GPa. The two sides differ, so that slope is rough.", "The least direct gap changes by +8 meV when squeezed and by −5 meV when stretched, so its dE/d ln V is −0.32 eV and its dE/dP is 13.3 meV per GPa.", "A slope of under 1 eV in the volume is within the method's error, so even its sign is unsure.", "The remaining notes are on the crystal's structure and ground state.", "At its size, the gap in r²SCAN is typically 20 to 40% too narrow, by our tests, and can be under half the real one."]}, "run_times": {"this_property": ["r²SCAN relaxation in a fixed cell, 6 runs (9 atoms, 192 k-points): from 8 s (2 steps) to 14 s (4 steps) on 16 vCPUs (AMD EPYC), summing to 62 s.", "r²SCAN single point with band energies, 3 runs (9 atoms, 48 k-points): from 14 s to 15 s (both of those: bands at 56 k-points) on 4 vCPUs (Intel Xeon), summing to 43 s.", "Together these used 19 vCPU-minutes."]}}